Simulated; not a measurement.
{"property": "hyperfine couplings of a paramagnetic defect, as ESR and ENDOR would see them", "host": "β-Ga₂O₃", "formula": "Ga2O3", "defect": "Be on a site of Ga next to Si on a site of Ga", "symbol": "Be_Ga–Si_Ga", "charge": 1, "spin_S": "1/2", "lies_on": "site 1 of Ga's 2 kinds (4 O at a mean 1.84 Å in the crystal) and site 1 of Ga's 2 kinds (4 O at a mean 1.84 Å in the crystal)", "method": "Every coupling is calculated by DFT, and not measured, in the plane-wave PAW program VASP 6.6.1 (a patched build), with the tensors as in Szász, Hornos, Marsman and Gali (Phys. Rev. B 88, 075202). Each is under its method's name: the screened hybrid HSE06; DD-PBE0, an unscreened hybrid with a share of 1/ε∞ = 0.265 of exact exchange (with ε∞ from r²SCAN in our DFT code); the meta-GGA r²SCAN; or the GGA PBEsol. With less exact exchange a trapped carrier tends to spread further. The cell has 170 sites, on r²SCAN's lattice from our DFT code, with the Γ point alone, a cutoff of 405 eV and the PAW files Be_sv, Ga_d_GW, O and Si_GW. The starting structure and the spin came from an earlier search over sites, shapes and spins, in r²SCAN and HSE06 in our DFT code. HSE06 relaxed it at that spin, aiming at forces under 0.05 eV/Å. Each method was then made self-consistent at that one structure and spin, from HSE06's orbitals. The contact term includes VASP's perturbative term for the core's polarisation at O, which VASP finds with a GGA's potential in every method. It leaves out the frozen core's polarisation at Ga and Si. The calculation is scalar-relativistic, with no spin–orbit coupling, and so has no g shift and no orbital term. It has no vibrations either. Nuclear spins, moments and abundances are from EasySpin's table, after Stone (IAEA INDC(NDS)-0658 and 0650).", "lab_check": "For nuclei other than transition-metal guests' own, the method passed its check against 73 measured couplings of 45 centres: HSE06's median error in a coupling's size was 7%, with 65 within 30%. DD-PBE0's was 7%, r²SCAN's 10% and PBEsol's 19%. HSE06's median error in 16 measured quadrupole couplings' sizes was 8%, and 58 of 71 centres had the point group of their source's model. Signs weren't checked, and many of the measured values were read from abstracts or from others' tables. Another 8 measured centres have no finished calculation.", "known_error": "In tests in HSE06 on a few centres, the largest coupling of the atom with the most spin changed by up to 7% in a cell twice as large (5 centres, in SiC, AlN, Si₃N₄ and HfO₂), by up to 3% with a higher cutoff and finer grids (9 centres), and by under 1% when relaxed further (10). In the first two of those tests, weaker couplings changed by up to 11% and 6%. All of those were at the Γ point. For five more centres in smaller cells of InGaZnO₄, In₂O₃ and ZnO, three of them at a mean-value point, the higher cutoff and finer grids changed none by over 4%. In narrower gaps the spin reaches further, and the errors are larger: for Se⁺ in Si, in PBEsol, 512 sites on a mesh changed the nearest Si's coupling by about 20%, and a weaker one by over a factor of two. Each PAW file was tested on a few small radicals or free ions, against all-electron X2C in PySCF in the same functional, with the coupling's operator by our own code. Each isotope below has VASP's error in a for the worst test with s-like spin, and for the worst with pure p or d spin, whose a comes from polarisation alone, where there was such a test. Those errors are percentages of the all-electron HSE06 value, and a positive one lies on the side away from zero. With p or d spin, much of r²SCAN's and PBEsol's difference from HSE06 in a is this error in the core's treatment, so b and the atoms' spins compare the functionals more fairly. The field gradients weren't tested in that way. Quadrupole couplings of B, Zn, Ga, Ge and In may be somewhat off. Searching 61 defects again, with three times the random moves, found a lower state at 7 of their 183 stable charges (4%).", "definitions": "Couplings are for H = S·A·I, with the state's whole spin S, and include the sign of the isotope's magnetic moment. The isotropic part a is the contact term. The axial part b is half of the dipolar principal value of largest size, so an axial tensor has a + 2b along its axis and a − b across it. At g = 2, 28.0 MHz splits a line by 1 mT. Vzz is the electric field gradient's principal value of largest size, and η is |Vxx − Vyy|/|Vzz|. In the methods other than HSE06, b and Vzz are from the principal values whose axes lie nearest to HSE06's. An atom's spin is the net spin, in electrons, of all the space that is nearer to it than to any other atom, so a vacancy's is shared among its neighbours. The parts by angular momentum are those within its PAW sphere, which misses much of a diffuse orbital and can take in some of a neighbour's. Places are in Å from the defect's middle. They and the axes are in the Cartesian frame of the primitive cell below. A small v is a vacancy.", "notes": ["The quadrupole coupling of Be may be somewhat too large, through its PAW file.", "In r²SCAN the a of Be is a little rough. "], "structure_in_HSE06": {"in_words": "One Be lies 0.36 Å from a 4-fold site of Ga, with 4 O at 1.60 to 2.04 Å. One Si lies on a 4-fold site of Ga, with 4 O at 1.64 to 1.65 Å. Those two atoms are 3.77 Å apart.", "atoms_as_element_x_y_z_spin": ["Be -1.35 0.00 1.32 -0.01", "Si 1.35 0.00 -1.32 0.00", "O -0.50 -1.35 1.27 0.02", "O -0.50 1.36 1.28 0.02", "O -2.69 0.00 2.26 0.00", "O 1.79 0.00 0.26 0.00", "O 0.44 1.35 -1.58 0.01", "O 0.44 -1.36 -1.59 0.01", "O 2.56 -0.01 -2.44 0.00", "O -1.81 0.00 -0.68 0.92"]}, "spin_on_all_atoms_by_element": {"HSE06": {"Be": -0.01, "Ga": -0.01, "O": 1.02, "Si": 0.0}, "DD-PBE0": {"Be": -0.01, "Ga": -0.01, "O": 1.02, "Si": 0.0}, "r²SCAN": {"Be": -0.01, "Ga": -0.02, "O": 1.03, "Si": 0.0}, "PBEsol": {"Be": -0.01, "Ga": -0.01, "O": 1.02, "Si": 0.0}}, "isotopes": {"⁹Be": {"I": "3/2", "γ/2π_MHz/T": -5.983, "Q_barn": 0.0529, "natural_abundance_percent": 100.0, "tests_on_radicals": {"with s-like spin": {"all_electron_a_in_HSE06_MHz": -180, "VASP's_error_percent": {"HSE06": 0, "r²SCAN": -8, "PBEsol": 1}}, "VASP's_error_in_b_in_HSE06_percent": -4}}, "²⁹Si": {"I": "1/2", "γ/2π_MHz/T": -8.465, "natural_abundance_percent": 4.6832, "tests_on_radicals": {"with s-like spin": {"all_electron_a_in_HSE06_MHz": -416, "VASP's_error_percent": {"HSE06": 1, "r²SCAN": -5, "PBEsol": 2}}, "with pure p spin": {"all_electron_a_in_HSE06_MHz": -145, "VASP's_error_percent": {"HSE06": 3, "r²SCAN": -15, "PBEsol": 8}}, "VASP's_error_in_b_in_HSE06_percent": -1}}, "¹⁷O": {"I": "5/2", "γ/2π_MHz/T": -5.774, "Q_barn": -0.0256, "natural_abundance_percent": 0.038, "tests_on_radicals": {"with s-like spin": {"all_electron_a_in_HSE06_MHz": -275, "VASP's_error_percent": {"HSE06": 3, "r²SCAN": 15, "PBEsol": 6}}, "with pure p spin": {"all_electron_a_in_HSE06_MHz": -58.8, "VASP's_error_percent": {"HSE06": 5, "r²SCAN": 69, "PBEsol": 19}}, "VASP's_error_in_b_in_HSE06_percent": 2}}, "⁶⁹Ga": {"I": "3/2", "γ/2π_MHz/T": 10.248, "Q_barn": 0.171, "natural_abundance_percent": 60.108, "tests_on_radicals": {"with s-like spin": {"all_electron_a_in_HSE06_MHz": 1783, "VASP's_error_percent": {"HSE06": -1, "r²SCAN": -3, "PBEsol": 0}}, "with pure p spin": {"all_electron_a_in_HSE06_MHz": -310, "VASP's_error_percent": {"HSE06": 22, "r²SCAN": 31, "PBEsol": 5}}, "VASP's_error_in_b_in_HSE06_percent": -2}}}, "about_the_shells": "No symmetry was imposed on the runs. The approximate point group has those of the crystal's operations that keep the nearby atoms within 0.07 Å (0.2 Å in a flexible network, if its bonds match), and the main spins and their couplings within 15%, in HSE06 or on a mesh if one was run. Spins and tensors are averaged over it, since the supercell and its k-point often have less symmetry than the defect. Where they split like nuclei by more than that, the group found is too low. A shell is the nuclei of one element that lie about as far from the defect's middle and whose principal values match within about 5% of the largest, by symmetry or by chance. Its values are their mean, and its place, neighbours and axis are those of one of them. Only the defect's own atoms, those with the most spin and the most strongly coupled are given, and none that lies nearly as close to the defect's image in the next cell. The values are for one frozen structure, whose spin can be gathered on fewer atoms than ESR finds. A real centre that hops or tunnels between like distortions shows their average, and one on another of the host's sites may differ.", "approximate_point_group": "Cs", "shells": [{"nucleus": "⁹Be", "count": 1, "role": "the defect's own", "place_Å": "-1.35 0.00 1.32", "from_the_nearest_atom_with_the_most_spin_Å": 2.04, "neighbours": "3 O at 1.60 to 1.64 Å", "spin_on_each_atom": {"HSE06": -0.006, "DD-PBE0": -0.006, "r²SCAN": -0.008, "PBEsol": -0.007}, "spin_in_its_sphere_in_HSE06": {"s": -0.001, "p": -0.004}, "isotropic_a_MHz": {"HSE06": 1.74, "DD-PBE0": 1.7, "r²SCAN": 2.12, "PBEsol": 1.93}, "axial_b_MHz": {"HSE06": -0.93, "DD-PBE0": -0.94, "r²SCAN": -0.8, "PBEsol": -0.56}, "principal_values_in_HSE06_MHz": [2.69, 2.66, -0.12], "axis_of_b_in_HSE06": "0.16 0.00 0.99", "quadrupole_coupling_eQVzz/h_MHz": {"HSE06": 1.49, "DD-PBE0": 1.49, "r²SCAN": 1.38, "PBEsol": 1.29}, "η_in_HSE06": 0.02}, {"nucleus": "²⁹Si", "count": 1, "role": "the defect's own", "place_Å": "1.35 0.00 -1.32", "from_the_nearest_atom_with_the_most_spin_Å": 3.22, "neighbours": "4 O at 1.64 to 1.65 Å", "spin_on_each_atom": {"HSE06": -0.001, "DD-PBE0": -0.001, "r²SCAN": -0.001, "PBEsol": -0.001}, "isotropic_a_MHz": {"HSE06": 0.78, "DD-PBE0": 0.77, "r²SCAN": 0.79, "PBEsol": 0.84}, "axial_b_MHz": {"HSE06": -0.48, "DD-PBE0": -0.48, "r²SCAN": -0.45, "PBEsol": -0.36}, "principal_values_in_HSE06_MHz": [1.26, 1.25, -0.18], "axis_of_b_in_HSE06": "0.98 0.00 -0.21"}, {"nucleus": "¹⁷O", "count": 1, "role": "the one with the most spin in HSE06", "place_Å": "-1.81 0.00 -0.68", "neighbours": "1 Be at 2.04 Å and 2 Ga at 2.06 Å", "spin_on_each_atom": {"HSE06": 0.919, "DD-PBE0": 0.925, "r²SCAN": 0.844, "PBEsol": 0.664}, "spin_in_its_sphere_in_HSE06": {"s": 0.013, "p": 0.726}, "isotropic_a_MHz": {"HSE06": -51.2, "DD-PBE0": -52.6, "r²SCAN": -102, "PBEsol": -26.1}, "core's_part_of_a_in_HSE06_MHz": 115, "axial_b_MHz": {"HSE06": -134, "DD-PBE0": -135, "r²SCAN": -124, "PBEsol": -96.0}, "principal_values_in_HSE06_MHz": [-319, 83.1, 82.1], "axis_of_b_in_HSE06": "0.99 0.00 0.11", "quadrupole_coupling_eQVzz/h_MHz": {"HSE06": -14.2, "DD-PBE0": -14.3, "r²SCAN": -12.6, "PBEsol": -8.53}, "η_in_HSE06": 0.0}, {"nucleus": "⁶⁹Ga", "count": 2, "place_Å": "-1.55 -1.54 -2.02", "from_the_nearest_atom_with_the_most_spin_Å": 2.06, "neighbours": "6 O at 1.90 to 2.06 Å", "spin_on_each_atom": {"HSE06": -0.007, "DD-PBE0": -0.006, "r²SCAN": -0.007, "PBEsol": -0.005}, "spin_in_its_sphere_in_HSE06": {"s": -0.003, "p": -0.006}, "isotropic_a_MHz": {"HSE06": -56.7, "DD-PBE0": -56.2, "r²SCAN": -58.4, "PBEsol": -61.3}, "axial_b_MHz": {"HSE06": -0.91, "DD-PBE0": -0.92, "r²SCAN": -1.14, "PBEsol": -0.83}, "principal_values_in_HSE06_MHz": [-58.5, -55.8, -55.8], "axis_of_b_in_HSE06": "-0.12 0.74 0.66", "quadrupole_coupling_eQVzz/h_MHz": {"HSE06": -18.8, "DD-PBE0": -18.9, "r²SCAN": -17.5, "PBEsol": -16.2}, "η_in_HSE06": 0.48}, {"nucleus": "¹⁷O", "count": 2, "place_Å": "-0.50 -1.35 1.27", "from_the_nearest_atom_with_the_most_spin_Å": 2.7, "neighbours": "1 Be at 1.60 Å and 2 Ga at 1.83 to 1.93 Å", "spin_on_each_atom": {"HSE06": 0.021, "DD-PBE0": 0.019, "r²SCAN": 0.041, "PBEsol": 0.075}, "spin_in_its_sphere_in_HSE06": {"s": 0.001, "p": 0.018}, "isotropic_a_MHz": {"HSE06": -3.2, "DD-PBE0": -3.21, "r²SCAN": -5.66, "PBEsol": -3.89}, "core's_part_of_a_in_HSE06_MHz": 3.15, "axial_b_MHz": {"HSE06": -4.05, "DD-PBE0": -3.81, "r²SCAN": -7.13, "PBEsol": -11.9}, "principal_values_in_HSE06_MHz": [-11.3, 0.92, 0.79], "axis_of_b_in_HSE06": "0.16 -0.42 0.89", "quadrupole_coupling_eQVzz/h_MHz": {"HSE06": 5.56, "DD-PBE0": 5.57, "r²SCAN": 5.06, "PBEsol": 4.47}, "η_in_HSE06": 0.4}, {"nucleus": "⁶⁹Ga", "count": 2, "place_Å": "1.39 -1.50 1.59", "from_the_nearest_atom_with_the_most_spin_Å": 4.2, "neighbours": "6 O at 1.92 to 2.08 Å", "spin_on_each_atom": {"HSE06": 0.0, "DD-PBE0": 0.0, "r²SCAN": 0.0, "PBEsol": 0.0}, "isotropic_a_MHz": {"HSE06": -3.16, "DD-PBE0": -3.0, "r²SCAN": -6.27, "PBEsol": -9.0}, "axial_b_MHz": {"HSE06": 0.22, "DD-PBE0": 0.22, "r²SCAN": 0.2, "PBEsol": 0.24}, "principal_values_in_HSE06_MHz": [-3.46, -3.3, -2.71], "axis_of_b_in_HSE06": "0.82 -0.33 0.47", "quadrupole_coupling_eQVzz/h_MHz": {"HSE06": 21.3, "DD-PBE0": 21.4, "r²SCAN": 20.6, "PBEsol": 20.2}, "η_in_HSE06": 0.22}, {"nucleus": "⁶⁹Ga", "count": 2, "place_Å": "-1.42 -2.91 0.98", "from_the_nearest_atom_with_the_most_spin_Å": 3.37, "neighbours": "4 O at 1.83 to 1.87 Å", "spin_on_each_atom": {"HSE06": 0.0, "DD-PBE0": 0.0, "r²SCAN": 0.0, "PBEsol": -0.001}, "isotropic_a_MHz": {"HSE06": -2.85, "DD-PBE0": -2.67, "r²SCAN": -6.47, "PBEsol": -10.1}, "axial_b_MHz": {"HSE06": 0.42, "DD-PBE0": 0.43, "r²SCAN": 0.39, "PBEsol": 0.3}, "principal_values_in_HSE06_MHz": [-3.32, -3.22, -2.0], "axis_of_b_in_HSE06": "-0.15 0.82 -0.55", "quadrupole_coupling_eQVzz/h_MHz": {"HSE06": 22.5, "DD-PBE0": 22.6, "r²SCAN": 21.9, "PBEsol": 21.7}, "η_in_HSE06": 0.17}, {"nucleus": "⁶⁹Ga", "count": 1, "place_Å": "-0.03 0.00 -4.67", "from_the_nearest_atom_with_the_most_spin_Å": 4.37, "neighbours": "4 O at 1.83 to 1.89 Å", "spin_on_each_atom": {"HSE06": 0.0, "DD-PBE0": 0.0, "r²SCAN": -0.001, "PBEsol": -0.001}, "isotropic_a_MHz": {"HSE06": -2.81, "DD-PBE0": -2.75, "r²SCAN": -3.58, "PBEsol": -3.88}, "axial_b_MHz": {"HSE06": 0.2, "DD-PBE0": 0.2, "r²SCAN": 0.2, "PBEsol": 0.17}, "principal_values_in_HSE06_MHz": [-3.15, -2.86, -2.41], "axis_of_b_in_HSE06": "0.01 0.00 1.00", "quadrupole_coupling_eQVzz/h_MHz": {"HSE06": 20.1, "DD-PBE0": 20.2, "r²SCAN": 19.4, "PBEsol": 18.8}, "η_in_HSE06": 0.51}], "agreement_between_methods": {"about": "Each is against HSE06. The overlap is 1 − Σ|s − s′|/Σ(|s| + |s′|) over all atoms, and is 1 where their spins are the same. The counts and the mean are over the shells above that have a principal value of 5 MHz or more in HSE06, and the mean is of the changes' sizes, in the principal value whose axis lies nearest to that of HSE06's largest. DD-PBE0 has nearly HSE06's share of exact exchange in this host, so their agreement is little test.", "DD-PBE0": {"overlap_of_the_atoms'_spins": 0.99, "shells_with_the_same_sign_of_a": "3 of 3", "same_strongest_shell": true, "mean_change_in_the_largest_principal_value_percent": 2}, "r²SCAN": {"overlap_of_the_atoms'_spins": 0.92, "shells_with_the_same_sign_of_a": "3 of 3", "same_strongest_shell": true, "mean_change_in_the_largest_principal_value_percent": 30}, "PBEsol": {"overlap_of_the_atoms'_spins": 0.75, "shells_with_the_same_sign_of_a": "3 of 3", "same_strongest_shell": true, "mean_change_in_the_largest_principal_value_percent": 61}}, "host_crystal": {"space_group": "C2/m", "primitive_cell_Å": ["0.0000 3.0398 0.0000", "-1.3888 0.0000 5.6410", "6.1283 -1.5199 0.0022"], "supercell_matrix": [[-2, -2, -1], [-4, 1, 0], [1, -1, -2]], "nearest_image_Å": 12.6}, "run_times": ["a rough start in PBEsol or PBEsol+U, an HSE06 relaxation, and the couplings in HSE06 and then in the three other methods, in VASP (170 atoms): 15,873 s on 32 vCPUs (Intel Xeon)."]}